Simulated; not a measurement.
{"formula": "La3Cu3Sb4", "space_group": "I-43d", "property": "point defect", "of": {"defect": "Cr on Cu's site"}, "method": {"name": "r²SCAN supercell at one k-point, searched from several starting structures in PBEsol, corrected for its size, and set against HSE06's band edges", "program": "VASP 6.6.1, with our DFT code for the band edges and the permittivity, and pydefect 0.10.1 for the correction", "known_error": "Twenty-nine levels of Ti to Cu, nearly all in tetrahedral semiconductors, were 0.2 eV from measured ones on average, but both in gaps of over 3.5 eV were 0.8 too high; formation energies were 0.5 eV off for Schottky and Frenkel pairs, nearly all in halides, and a like calculation of neutral oxygen vacancies was 0.8 eV off."}, "notes": ["Charges from +3 to −1 were calculated, in a supercell of 60 atoms whose images lie 9.9 Å apart. There, at one mean-value k-point, away from Γ, VASP relaxed 27 defect structures with PBEsol, and then, with r²SCAN, the best at each charge that the defect held. A relaxation stops, often at its first step in the second functional, once it is predicted to gain under 4 meV more in the first or 8 meV in the second, and that gain is counted. One that runs out of steps may have up to 50 meV left. The size correction (after Kumagai and Oba) uses a static permittivity of 25, from our DFT code's perturbation theory with r²SCAN. That functional gives this crystal a direct gap of only 0.43 eV, so the permittivity is a rough one, from a coarse k-mesh that avoids the points of high symmetry."], "caution": "Some of these results are doubtful; see the notes after them.", "structure": {"cell": {"a": 9.888}, "sites": [["La", "12a", 0.375, 0, 0.25], ["Cu", "12b", 0.875, 0, 0.25], ["Sb", "16c", 0.0779, 0.0779, 0.0779]], "relaxed_in": "r²SCAN", "starting_structure": "a calculated one from the Materials Project"}, "values": {"host_band_gap_eV": 0.54, "stable_charges": [0], "transition_levels": [], "formation_energy_with_fermi_level_at_valence_band_top_eV": {"0": 0.92, "-1": 1.83}, "formation_energy_with_fermi_level_in_mid_gap_eV": 0.92, "growth_for_these_energies": {"favours_the_defect": "most", "chemical_potentials_from_elements_at_0_K_eV": {"Cr": 0.0, "Cu": -0.01}, "in_equilibrium_with": ["elemental Cr", "solid LaSb from the Materials Project", "solid CrSb from the Materials Project"]}, "unpaired_electrons": {"0": 5}}, "ground_state": {"method": "r²SCAN", "program": "our DFT code", "energy_above_hull_meV_per_atom": 0, "magnetic_order": "none"}, "notes_on_the_results": {"notes": ["Aligned by the mean electrostatic potential, HSE06's valence-band top lies 0.15 eV below r²SCAN's, and its conduction-band bottom 0.02 eV below r²SCAN's, whose gap is 0.41 eV with the supercell's settings. These values leave out spin–orbit coupling, which narrows the ground state's gap by 0.10 eV. Unless it is said below, a deep level stays put while those edges move, so its depth changes by that edge's shift.", "The defect is neutral at every Fermi level, with no level in the gap. No negative state was found to be stable in the gap (though the crossing (0/−1) lies only 0.37 eV inside the conduction band).", "At a charge of 0, with five unpaired electrons and 86% of the atoms' spin on one Cr, it has 4 Sb at 2.80 Å and 4 La at 3.09 Å, where Cu had 4 Sb at 2.74 Å and 4 La at 3.03 Å.", "Where Cr has a partly filled d or f shell, its levels are less sure, since r²SCAN misplaces such a shell. Much of the conduction-band bottom lies on La, whose 4f levels r²SCAN misplaces, so the defect's levels are less sure than usual.", "With the Fermi level at the valence-band top, the formation energy is 3.40 eV at a charge of +3. By these runs that charge is never stable, and in a larger cell the defect may not keep it.", "At a charge of −1, where it isn't stable, the last carriers may be the band's own, which only so small a cell holds near the defect. Only the nearest neighbours are listed, so longer bonds may be left out.", "The remaining notes are on the crystal's structure and ground state.", "The ground state's band edges weren't searched for again with spin–orbit coupling, so its gap with that may be too wide.", "In r²SCAN, a gap as narrow as this crystal's is often half the real one, or less."]}, "run_times": {"this_property": ["Our DFT code, r²SCAN single point (20 atoms, 3×3×3 k-mesh): 12 s on 4 vCPUs (Intel Xeon 6975P-C).", "Our DFT code, HSE06 single point with band energies (20 atoms, 32 k-points, bands at 1 k-point): 5.2 min on 16 vCPUs (Intel Xeon).", "Our DFT code, r²SCAN single point with band energies (20 atoms, 4×4×4 k-mesh, bands at 4 k-points): 39 s on 4 vCPUs (Intel Xeon).", "Our DFT code, r²SCAN DFPT permittivity and Born charges with their ground state (20 atoms, 3×3×3 k-mesh): 15 min on 16 vCPUs (Intel Xeon).", "Our DFT code, r²SCAN DFPT Γ-point phonons with their ground state (20 atoms, 3×3×3 k-mesh): 24 min on 16 vCPUs (AMD EPYC).", "pydefect, finite-size charge corrections, 28 runs: 2 to 3 s each on 4 vCPUs, summing to 68 s.", "Its runs, timed or not, include those on the perfect crystal, and any on an element, but not those behind its hull of competing phases."]}}